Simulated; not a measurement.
{"formula": "Cs3Bi2", "space_group": "C2/c", "property": "Bader charges", "method": {"name": "r²SCAN+rVV10, with Bader's analysis of the density", "program": "our DFT code", "known_error": "In our tests on over 100 crystals, our DFT code's and VASP's mean charges of an element differed by 0.01 e in the median, and by about 0.3 e at most, in perchlorates, where our DFT code's match a calculation with all the electrons."}, "notes": ["A Bader charge is not an oxidation state: in a salt it's usually smaller, and in an alloy it also counts how the atoms share the space.", "Our own script averages the atoms' charges, and gives any maximum of the density on a bond between two like atoms of a non-metal or metalloid to those atoms.", "Electrons between the atoms, as in an electride, count as an atom's unless the density has a maximum there.", "The values leave out spin–orbit coupling.", "The remaining notes are on the crystal's structure and ground state.", "r²SCAN+rVV10 can give a metal moments that are too large, or that the real one lacks, and can choose the wrong order."], "caution": "The crystal's structure or ground state is in some doubt; see the notes after the results.", "structure": {"cell": {"a": 10.02, "b": 10.197, "c": 10.182, "beta": 103.39}, "sites": [["Cs", "4e", 0, 0.1606, 0.25], ["Cs", "8f", 0.2155, 0.4503, 0.9889], ["Bi", "8f", 0.0963, 0.221, 0.6605]], "relaxed_in": "r²SCAN+rVV10", "starting_structure": "a measured one from the Crystallography Open Database"}, "values": {"mean_charges_e": {"Cs": 0.66, "Bi": -1.0}, "mean_basin_volumes_Å3": {"Cs": 43.1, "Bi": 60.3}}, "ground_state": {"method": "r²SCAN+rVV10", "program": "our DFT code", "energy_above_hull_meV_per_atom": 22, "magnetic_order": "ferromagnetic", "kind_of_order_is_decided_in_this_method": false}, "notes_on_the_results": {"notes": ["The remaining notes are on the crystal's structure and ground state.", "The magnetic order is undecided, since a rougher run with opposed spins, which are slight within the atomic spheres, ended near or below parallel spins and wasn't followed up.", "The moments vanish in a run with spin–orbit coupling, so the magnetic order that is given may exist only without it."]}, "run_times": {"this_property": ["Our DFT code, r²SCAN+rVV10 single point with Bader charges (10 atoms, 180 k-points, spin-polarised): 94 s on 16 vCPUs (AMD EPYC)."]}}